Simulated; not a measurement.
{"formula": "Mn2InCr3Se8", "space_group": "R-3m", "property": "magnetic ground state among collinear orders", "method": {"name": "r²SCAN", "program": "dft", "known_error": "On insulators without a U in our tests, it told rightly whether a magnet has a net moment or is an antiferromagnet in 124 of 135, missed measured ordered moments by 0.4 μB on average, and gave an order to 9 of 22 that really have none. Its competing phases and elements may have used one too. Put on one zero, their energies agreed within 0.13 meV per atom in nine of ten, but about one magnetic run in fifty ended in another state."}, "notes": ["The moments are spins alone, and a site's is that within a sphere whose radius is about 0.4 of its atom's shortest bond.", "A label such as Se1 counts that element's sites, in the structure's order."], "caution": "Some of these results are doubtful; see the notes after them.", "values": {"magnetic_order": "ferromagnetic", "kind_of_order_is_decided_in_this_method": true, "net_moment_μB_per_formula_unit": 19.0, "magnetisation_T": 0.7, "site_moments_μB": {"Mn": 4.25, "In": 0.06, "Cr": 3.05, "Se1": -0.1, "Se2": -0.05}, "list_of_orders": [{"order": "parallel spins", "energy_meV_per_magnetic_atom": 0}, {"order": "spins opposed in none of the Cr–Cr pairs at 3.81 Å and 1/3 of the Cr–Mn pairs at 4.49 Å", "energy_meV_per_magnetic_atom": 3.6}, {"order": "spins opposed in none of the Cr–Cr pairs at 3.81 Å and half of the Cr–Mn pairs at 4.49 Å", "energy_meV_per_magnetic_atom": 11.1}, {"order": "Cr opposed to Mn (spins opposed in none of the Cr–Cr pairs at 3.81 Å and all of the Cr–Mn pairs at 4.49 Å)", "energy_meV_per_magnetic_atom": 36}]}, "structure": {"cell": {"a": 7.613, "c": 18.903}, "sites": [["Mn", "6c", 0, 0, 0.3738], ["In", "3a", 0, 0, 0], ["Cr", "9d", 0.5, 0, 0.5], ["Se", "6c", 0, 0, 0.239], ["Se", "18h", 0.1578, 0.8422, 0.0922]], "relaxed_in": "r²SCAN", "starting_structure": "a calculated one, made by putting other elements into a structure from the Materials Project or the Crystallography Open Database and relaxing it with the learned potential PET-OMat"}, "ground_state": {"method": "r²SCAN", "program": "dft", "energy_above_hull_meV_per_atom": 19}, "notes_on_the_results": {"notes": ["By their coarse meshes of k-points, the list's energies can be several meV off.", "This is the lowest state found from 11 collinear starts. The list's distances and energies, per Mn or Cr atom, are from rougher runs with fewer k-points, on the structure relaxed from parallel spins. With the two compared states relaxed and with the full k-points, the best other state lies 2.7 meV per Mn or Cr atom higher. The gap depends on the magnetic order: on the k-points of the final runs in r²SCAN, an order with opposed spins at +2.7 meV per Mn or Cr atom has a gap about 0.5 eV wider than the given order's. The list leaves out further states, from +18.1 up.", "Without a U, the gap in r²SCAN of a compound with moments on an open d shell can be several times too narrow."]}}